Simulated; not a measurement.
{"formula": "Sc2NiIr", "space_group": "P4/mmm", "property": "Bader charges", "method": {"name": "r²SCAN, with Bader's analysis of the density", "program": "our DFT code", "known_error": "In our tests on over 100 crystals, our DFT code's and VASP's mean charges of an element differed by 0.01 e in the median, and by about 0.3 e at most, in perchlorates, where our DFT code's match a calculation with all the electrons."}, "notes": ["A Bader charge is not an oxidation state: in a salt it's usually smaller, and in an alloy it also counts how the atoms share the space.", "Our own script averages the atoms' charges, and gives any maximum of the density on a bond between two like atoms of a non-metal or metalloid to those atoms.", "Electrons between the atoms, as in an electride, count as an atom's unless the density has a maximum there.", "The values leave out spin–orbit coupling."], "values": {"mean_charges_e": {"Sc": 1.57, "Ni": -1.35, "Ir": -1.78}, "mean_basin_volumes_Å3": {"Sc": 10.1, "Ni": 19.9, "Ir": 24.4}}, "structure": {"cell": {"a": 3.159, "c": 6.463}, "sites": [["Sc", "2g", 0, 0, 0.2456], ["Ni", "1c", 0.5, 0.5, 0], ["Ir", "1d", 0.5, 0.5, 0.5]], "relaxed_in": "r²SCAN", "starting_structure": "a calculated one from the Open Quantum Materials Database"}, "ground_state": {"method": "r²SCAN", "program": "our DFT code", "energy_above_hull_meV_per_atom": 30, "magnetic_order": "none"}, "notes_on_the_results": {"notes": ["The remaining notes are on the crystal's structure and ground state.", "The crystal lies 30 meV per atom above another structure of this formula, one from the Materials Project in space group Fm-3m."]}, "run_times": {"this_property": ["Our DFT code, r²SCAN single point with Bader charges (4 atoms, 3,150 k-points): 37 s on 4 vCPUs (Intel Xeon)."]}}